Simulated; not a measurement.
{"subject": "Diffusion of Ca along the (10-11)[1-210] symmetric tilt boundary of Ru (hcp)", "series": ["Solutes and the host's own atoms diffusing along the (10-11)[1-210] symmetric tilt boundary of Ru (hcp), in which the moving element changes", "Diffusion of Ca along grain boundaries of Ru (hcp), in which the boundary changes", "Diffusion of Ca along the (10-11)[1-210] symmetric tilt boundary of metals, in which the host changes"], "method": "Plane-wave PAW r²SCAN, at a cutoff of 450 eV, with no spin–orbit coupling, zero-point energy, tunnelling or entropy. The periodic cell has 140 sites and one defect, 8.3 Å from its images. Its size is fixed, as are the atoms at its second boundary, 14.4 Å away. The perfect crystal's cell has 96 sites, and meshes that are about as dense. A learned potential proposed the defect's forms and the hops between them, some of several atoms at once, within about 4.5 Å of the boundary. An optimiser of ours then relaxed on r²SCAN's forces the forms that might be lowest, and the forms and saddles of the lowest routes, aiming at 0.03 eV/Å, on 6 k-points and with a Gaussian smearing of 0.25 eV. Those runs had no spin. It passed by those of the host's hops that the potential, corrected by the case's DFT results, put about 0.3 eV or more under their route's top. Hops in which atoms pass from site to site in a ring round the cell were left out. Each relaxed hop was traced from end to end, in steps that move no atom by more than about 1 Å, so a short one may have no points but its ends and its top. No frequencies were calculated. Each energy is a single point on 29 k-points, with a search for lower electronic states, extrapolated from a smearing of 0.15 eV. There the program solves a few k-points and interpolates to the rest, and the search's trials take a coarser mesh. The other methods are such single points on r²SCAN's deciding structures, on 29 k-points, scaled to their own volume of Ru: PBEsol (360 eV, lengths × 0.9954) and RPBE (360 eV, lengths × 1.0116). Lengths, charges and moments are r²SCAN's. A route is a chain of hops that carries Ca on without end, at least partly along the named direction, and its migration barrier is its highest point over that defect's lowest form. A guest and its vacancy or extra atom travel together, within about half the cell's width, so routes on which they part are left out. Each activation energy counts from the lowest state in its own cell, so where the boundary binds the mover it can have a higher one than the crystal and still carry more. An activation energy adds the cost of forming that defect from the lowest state of Ca in the same cell, with the host's atoms taken from or given to the perfect crystal.", "known_errors": "In random cases without a gap, a second search, twice as hard and on another potential, changed the easiest direction's value by 0.03 eV on average (2% of the mean value), and by over 0.1 eV in 4 of 32, and the other direction's by 0.02 eV on average (1% of the mean value), and by over 0.1 eV in 3 of 32. In tests, mostly of metals' grain boundaries, a new search in a cell of about twice the area changed the easiest direction's value by 0.15 eV on average (8% of the mean value), and by over 0.1 eV in 7 of 12, and the other direction's by 0.13 eV on average (6% of the mean value), and by over 0.1 eV in 3 of 11. One ordered boundary or interface at 0 K isn't a real one, which is more disordered and has many routes.", "lab_check": "This sort missed its lab check, of activation energies in metals. Differences between guests in one metal were off by 0.41 eV, or 148% of their measured size. Differences between metals' self-diffusion were off by 0.50 eV, or 54% of their measured size. Most guests' measurements are of the triple product, which includes segregation, and were compared with the route's top over the guest in the perfect crystal. The median of three of our higher-energy boundaries stood for a polycrystal. Each was taken in its easiest direction, though a real polycrystal needs the harder ones too.", "clean_boundary": {"method": "r²SCAN", "crystal": "hcp", "disorientation_deg": 57.59, "energy_J_m2": 0.591, "excess_volume_A": 0.06, "work_of_separation_J_m2": 5.73, "roomiest_hole_radius_A": 1.89, "roomiest_hole_radius_in_the_bulk_A": 1.89, "repeat_in_coincidence_cells": 1, "found_by": "A search of 1,969 trials on interatomic potentials, ranked by the learned PET-MAD, varied the grains' slide, the boundary's number of atoms and its repeat, at the crystal's composition. r²SCAN relaxed the lowest candidates, and this is the lowest of those that ended soundly, or the simplest that ties with it."}, "in_the_perfect_crystal": [{"defect": "Ca on a site", "searched": {"PET-MAD": {"starts": 5, "forms": 1}, "r²SCAN": {"forms": 1}}, "forms": [{"form": "A", "Ca": {"neighbours_A": {"Ru": [2.74, 2.74, 2.74, 2.74, 2.74, 2.74, 2.78, 2.78, 2.78, 2.78, 2.79, 2.79]}, "next_atom_beyond_those_A": 3.76, "Voronoi_volume_A3": 14.9, "from_the_nearest_Ru_site_A": 0.0, "Bader_charge_e": 1.14}, "over_the_lowest_form_eV": {"r²SCAN": 0.0}}], "lowest_form_over_the_lowest_state_of_Ca_here_eV": {"r²SCAN": 0.0, "PBEsol": 0.0, "RPBE": 0.0}}, {"defect": "Ca in place of Ru, with one Ru vacancy", "searched": {"PET-MAD": {"starts": 40, "forms": 9, "paths": 35}, "r²SCAN": {"forms": 4, "paths": 3, "further_tops_looked_at": 1}}, "forms": [{"form": "A", "Ca": {"neighbours_A": {"Ru": [2.62, 2.62, 2.63, 2.63, 2.82, 2.82, 2.91, 3.03, 3.03, 3.09, 3.09]}, "next_atom_beyond_those_A": 3.41, "Voronoi_volume_A3": 17.4, "from_the_nearest_Ru_site_A": 0.53, "Bader_charge_e": 1.17}, "emptiest_Ru_site_before_it_was_emptied": {"neighbours_A": {"Ru": [2.64, 2.64, 2.64, 2.64, 2.64, 2.64, 2.7, 2.7, 2.7, 2.7, 2.7, 2.7]}, "next_atom_beyond_those_A": 3.78, "Voronoi_volume_A3": 13.5}, "nearest_atom_to_that_site_now_A": 2.11, "Ca_to_that_A": 2.11, "over_the_lowest_form_eV": {"r²SCAN": 0.0}}, {"form": "B", "Ca": {"neighbours_A": {"Ru": [2.63, 2.63, 2.66, 2.67, 2.76, 2.76, 2.94, 2.94, 2.97, 2.99, 3.18]}, "next_atom_beyond_those_A": 3.42, "Voronoi_volume_A3": 17.1, "from_the_nearest_Ru_site_A": 0.45, "Bader_charge_e": 1.17}, "emptiest_Ru_site_before_it_was_emptied": {"neighbours_A": {"Ru": [2.64, 2.64, 2.64, 2.64, 2.64, 2.64, 2.7, 2.7, 2.7, 2.7, 2.7, 2.7]}, "next_atom_beyond_those_A": 3.78, "Voronoi_volume_A3": 13.5}, "nearest_atom_to_that_site_now_A": 2.25, "Ca_to_that_A": 2.25, "over_the_lowest_form_eV": {"r²SCAN": 0.14}}, {"form": "C", "Ca": {"neighbours_A": {"Ru": [2.74, 2.74, 2.74, 2.74, 2.74, 2.75, 2.78, 2.78, 2.79, 2.79, 2.79, 2.79]}, "next_atom_beyond_those_A": 3.75, "Voronoi_volume_A3": 14.9, "from_the_nearest_Ru_site_A": 0.01, "Bader_charge_e": 1.14}, "emptiest_Ru_site_before_it_was_emptied": {"neighbours_A": {"Ru": [2.64, 2.64, 2.64, 2.64, 2.64, 2.64, 2.7, 2.7, 2.7, 2.7, 2.7, 2.7]}, "next_atom_beyond_those_A": 3.78, "Voronoi_volume_A3": 13.5}, "nearest_atom_to_that_site_now_A": 2.61, "Ca_to_that_A": 4.67, "over_the_lowest_form_eV": {"r²SCAN": 0.77}}], "lowest_form_over_the_lowest_state_of_Ca_here_eV": {"r²SCAN": 1.99, "PBEsol": 2.18, "RPBE": 1.84}, "main_hops": [{"hop": 1, "between_forms": ["B", "B"], "atoms_that_move_A": [["Ca", 1.8]], "Ca_at_the_top": {"neighbours_A": {"Ru": [2.5, 2.52, 2.53, 2.59, 2.96, 2.97, 2.97, 2.97]}, "next_atom_beyond_those_A": 3.5, "Voronoi_volume_A3": 18.1, "Bader_charge_e": 1.16}, "top_over_its_two_ends_eV": {"r²SCAN": [0.23, 0.23]}, "top_over_the_lowest_form_eV": {"r²SCAN": 0.37}}, {"hop": 2, "between_forms": ["B", "one that isn't listed"], "atoms_that_move_A": [["Ru", 2.57]], "Ru_at_the_top": {"neighbours_A": {"Ru": [2.39, 2.44, 2.44, 2.55, 2.78, 2.78, 2.85, 2.85]}, "next_atom_beyond_those_A": 3.26, "Voronoi_volume_A3": 16.6, "Bader_charge_e": 0.0}, "top_over_the_lowest_form_eV": {"r²SCAN": 2.34}}, {"hop": 3, "between_forms": ["B", "C"], "atoms_that_move_A": [["Ru", 2.59]], "Ru_at_the_top": {"neighbours_A": {"Ru": [2.39, 2.44, 2.44, 2.57]}, "next_atom_beyond_those_A": 2.83, "Voronoi_volume_A3": 16.8, "Bader_charge_e": 0.01}, "top_over_its_two_ends_eV": {"r²SCAN": [2.2, 1.57]}, "top_over_the_lowest_form_eV": {"r²SCAN": 2.34}}], "lowest_route_in_any_direction": {"hops_in_a_repeat": 6, "repeat_A": 2.7, "highest_hop": 3, "migration_barrier_eV": {"r²SCAN": 2.34, "PBEsol": 2.44, "RPBE": 2.18}}}, {"defect": "Ca as an interstitial, or on a site beside an interstitial Ru atom", "not_calculated": "The learned potential put this defect's forms, and any routes that it found, over 1 eV above another's."}], "at_the_boundary": [{"defect": "Ca on a site", "searched": {"PET-MAD": {"starts": 22, "forms": 6}, "r²SCAN": {"forms": 1}}, "forms": [{"form": "A", "Ca": {"height_A": 0.0, "neighbours_A": {"Ru": [2.68, 2.7, 2.7, 2.8, 2.8, 2.83, 2.83, 2.84, 2.84, 2.96, 2.96, 2.96, 2.96]}, "next_atom_beyond_those_A": 3.67, "Voronoi_volume_A3": 15.6, "from_the_nearest_Ru_site_A": 0.01, "Bader_charge_e": 1.17}, "over_the_lowest_form_eV": {"r²SCAN": 0.0}}], "lowest_form_over_the_lowest_state_of_Ca_here_eV": {"r²SCAN": 0.0, "PBEsol": 0.0, "RPBE": 0.0}}, {"defect": "Ca in place of Ru, with one Ru vacancy", "searched": {"PET-MAD": {"starts": 134, "forms": 102, "paths": 376}, "r²SCAN": {"forms": 12, "paths": 12, "further_tops_looked_at": 6}}, "forms": [{"form": "A", "Ca": {"height_A": 1.67, "neighbours_A": {"Ru": [2.69, 2.69, 2.75, 2.75, 2.83, 2.84, 2.84, 3.12, 3.12, 3.13, 3.13, 3.26, 3.26]}, "next_atom_beyond_those_A": 3.8, "Voronoi_volume_A3": 18.0, "from_the_nearest_Ru_site_A": 0.64, "Bader_charge_e": 1.22}, "emptiest_Ru_site_before_it_was_emptied": {"height_A": 0.0, "neighbours_A": {"Ru": [2.53, 2.53, 2.61, 2.61, 2.61, 2.61, 2.62, 2.62, 2.62, 2.7, 2.7]}, "next_atom_beyond_those_A": 3.7, "Voronoi_volume_A3": 13.0}, "nearest_atom_to_that_site_now_A": 1.9, "Ca_to_that_A": 1.9, "over_the_lowest_form_eV": {"r²SCAN": 0.0}}, {"form": "B", "Ca": {"height_A": 1.91, "neighbours_A": {"Ru": [2.61, 2.61, 2.66, 2.66]}, "next_atom_beyond_those_A": 2.93, "Voronoi_volume_A3": 18.4, "from_the_nearest_Ru_site_A": 1.05, "Bader_charge_e": 1.21}, "emptiest_Ru_site_before_it_was_emptied": {"height_A": 2.28, "neighbours_A": {"Ru": [2.53, 2.61, 2.63, 2.63, 2.68, 2.68, 2.68, 2.68, 2.7, 2.7, 2.89, 2.89]}, "next_atom_beyond_those_A": 3.7, "Voronoi_volume_A3": 13.7}, "nearest_atom_to_that_site_now_A": 1.57, "Ca_to_that_A": 1.57, "over_the_lowest_form_eV": {"r²SCAN": 0.32}}, {"form": "C", "Ca": {"height_A": 2.2, "neighbours_A": {"Ru": [2.59, 2.61, 2.7, 2.71, 2.71, 2.84, 2.93, 3.07, 3.08, 3.15, 3.2, 3.24, 3.33]}, "next_atom_beyond_those_A": 3.85, "Voronoi_volume_A3": 17.5, "from_the_nearest_Ru_site_A": 0.49, "Bader_charge_e": 1.18}, "emptiest_Ru_site_before_it_was_emptied": {"height_A": 2.28, "neighbours_A": {"Ru": [2.53, 2.61, 2.63, 2.63, 2.68, 2.68, 2.68, 2.68, 2.7, 2.7, 2.89, 2.89]}, "next_atom_beyond_those_A": 3.7, "Voronoi_volume_A3": 13.7}, "nearest_atom_to_that_site_now_A": 2.22, "Ca_to_that_A": 2.22, "over_the_lowest_form_eV": {"r²SCAN": 0.9}}, {"form": "D", "Ca": {"height_A": 2.2, "neighbours_A": {"Ru": [2.57, 2.67, 2.73, 2.73, 2.79, 2.81, 2.82, 2.83, 2.84, 2.85, 2.94, 2.95]}, "next_atom_beyond_those_A": 3.62, "Voronoi_volume_A3": 15.3, "from_the_nearest_Ru_site_A": 0.1, "Bader_charge_e": 1.15}, "emptiest_Ru_site_before_it_was_emptied": {"height_A": 0.0, "neighbours_A": {"Ru": [2.53, 2.53, 2.61, 2.61, 2.61, 2.61, 2.62, 2.62, 2.62, 2.7, 2.7]}, "next_atom_beyond_those_A": 3.7, "Voronoi_volume_A3": 13.0}, "nearest_atom_to_that_site_now_A": 2.37, "Ca_to_that_A": 3.67, "over_the_lowest_form_eV": {"r²SCAN": 1.36}}, {"form": "E", "Ca": {"height_A": 2.18, "neighbours_A": {"Ru": [2.55, 2.71, 2.74, 2.77, 2.82, 2.83, 2.85, 2.86, 2.87, 2.91, 2.96, 3.01]}, "next_atom_beyond_those_A": 3.55, "Voronoi_volume_A3": 15.8, "from_the_nearest_Ru_site_A": 0.13, "Bader_charge_e": 1.17}, "emptiest_Ru_site_before_it_was_emptied": {"height_A": 2.28, "neighbours_A": {"Ru": [2.53, 2.61, 2.63, 2.63, 2.68, 2.68, 2.68, 2.68, 2.7, 2.7, 2.89, 2.89]}, "next_atom_beyond_those_A": 3.7, "Voronoi_volume_A3": 13.7}, "nearest_atom_to_that_site_now_A": 2.35, "Ca_to_that_A": 5.01, "over_the_lowest_form_eV": {"r²SCAN": 1.48}}, {"form": "F", "Ca": {"height_A": 2.2, "neighbours_A": {"Ru": [2.58, 2.69, 2.74, 2.76, 2.81, 2.82, 2.83, 2.83, 2.84, 2.84, 2.93, 2.95]}, "next_atom_beyond_those_A": 3.62, "Voronoi_volume_A3": 15.5, "from_the_nearest_Ru_site_A": 0.1, "Bader_charge_e": 1.15}, "emptiest_Ru_site_before_it_was_emptied": {"height_A": 1.88, "neighbours_A": {"Ru": [2.61, 2.61, 2.61, 2.67, 2.68, 2.68, 2.7, 2.7, 2.72, 2.72, 2.72, 2.72]}, "next_atom_beyond_those_A": 3.76, "Voronoi_volume_A3": 13.6}, "nearest_atom_to_that_site_now_A": 2.49, "Ca_to_that_A": 3.74, "over_the_lowest_form_eV": {"r²SCAN": 1.81}}], "lowest_form_over_the_lowest_state_of_Ca_here_eV": {"r²SCAN": 0.93, "PBEsol": 1.13, "RPBE": 0.87}, "main_hops": [{"hop": 1, "between_forms": ["C", "C"], "atoms_that_move_A": [["Ca", 1.74]], "Ca_at_the_top": {"height_A": 2.16, "neighbours_A": {"Ru": [2.52, 2.64, 2.65, 2.68, 2.82, 2.82, 2.9, 2.9]}, "next_atom_beyond_those_A": 3.48, "Voronoi_volume_A3": 18.4, "Bader_charge_e": 1.19}, "top_over_its_two_ends_eV": {"r²SCAN": [0.22, 0.22]}, "top_over_the_lowest_form_eV": {"r²SCAN": 1.12}}, {"hop": 2, "between_forms": ["D", "C"], "atoms_that_move_A": [["Ru", 2.28]], "Ru_at_the_top": {"height_A": 1.05, "neighbours_A": {"Ru": [2.49, 2.5, 2.57, 2.65, 2.73, 2.81, 2.95, 3.01], "Ca": [2.99]}, "next_atom_beyond_those_A": 3.29, "Voronoi_volume_A3": 17.0, "Bader_charge_e": -0.03, "moment_muB": 0.64}, "top_over_its_two_ends_eV": {"r²SCAN": [1.11, 1.57]}, "top_over_the_lowest_form_eV": {"r²SCAN": 2.47}}, {"hop": 3, "between_forms": ["B", "E"], "atoms_that_move_A": [["Ru", 2.4], ["Ca", 1.49]], "Ca_at_the_top": {"height_A": 2.05, "neighbours_A": {"Ru": [2.67, 2.68, 2.69, 2.75, 2.85, 2.88, 2.91, 3.09, 3.09, 3.1, 3.21, 3.27]}, "next_atom_beyond_those_A": 3.39, "Voronoi_volume_A3": 17.5, "Bader_charge_e": 1.21}, "top_over_its_two_ends_eV": {"r²SCAN": [2.38, 1.22]}, "top_over_the_lowest_form_eV": {"r²SCAN": 2.7}}, {"hop": 4, "between_forms": ["one that isn't listed", "D"], "atoms_that_move_A": [["Ru", 2.46]], "Ru_at_the_top": {"height_A": 0.83, "neighbours_A": {"Ru": [2.38, 2.44, 2.46, 2.58, 2.82, 2.84], "Ca": [2.94]}, "next_atom_beyond_those_A": 3.06, "Voronoi_volume_A3": 17.0, "Bader_charge_e": -0.03}, "top_over_the_lowest_form_eV": {"r²SCAN": 3.16}}, {"hop": 5, "between_forms": ["C", "F"], "atoms_that_move_A": [["Ru", 2.64]], "Ru_at_the_top": {"height_A": 2.26, "neighbours_A": {"Ru": [2.4, 2.4, 2.47, 2.53]}, "next_atom_beyond_those_A": 2.82, "Voronoi_volume_A3": 16.9, "Bader_charge_e": -0.02}, "top_over_its_two_ends_eV": {"r²SCAN": [2.33, 1.42]}, "top_over_the_lowest_form_eV": {"r²SCAN": 3.23}}], "lowest_route_along_[1-210]": {"hops_in_a_repeat": 5, "repeat_A": {"[1-210]": 2.7, "[10-1-2]": 0.0}, "highest_hop": 2, "migration_barrier_eV": {"r²SCAN": 2.47, "PBEsol": 2.5, "RPBE": 2.31}}, "lowest_route_along_[10-1-2]": {"hops_in_a_repeat": 13, "repeat_A": {"[1-210]": 1.35, "[10-1-2]": 4.86}, "highest_hop": 5, "migration_barrier_eV": {"r²SCAN": 3.23, "PBEsol": 3.32, "RPBE": 3.0}}}, {"defect": "Ca as an interstitial, or on a site beside an interstitial Ru atom", "not_calculated": "The learned potential put this defect's forms, and any routes that it found, over 1 eV above another's."}], "result": {"in the perfect crystal": {"carried_in_r²SCAN_by": "Ca in place of Ru, with one Ru vacancy", "activation_energy_eV": {"r²SCAN": 4.33, "PBEsol": 4.62, "RPBE": 4.02}}, "along [1-210]": {"carried_in_r²SCAN_by": "Ca in place of Ru, with one Ru vacancy", "activation_energy_eV": {"r²SCAN": 3.4, "PBEsol": 3.63, "RPBE": 3.18}}, "along [10-1-2]": {"carried_in_r²SCAN_by": "Ca in place of Ru, with one Ru vacancy", "activation_energy_eV": {"r²SCAN": 4.16, "PBEsol": 4.45, "RPBE": 3.87}}, "segregation_energy_eV_negative_if_bound": {"r²SCAN": -0.7, "PBEsol": -0.71, "RPBE": -0.68}, "easiest_top_over_the_lowest_state_in_the_perfect_crystal_eV": {"r²SCAN": 2.7, "PBEsol": 2.91, "RPBE": 2.51}, "easiest_direction_less_the_perfect_crystal_eV": {"r²SCAN": -0.93, "PBEsol": -0.99, "RPBE": -0.83}, "agreement": "The methods agree on the sign. In r²SCAN, PBEsol and RPBE the activation energy is lower along the boundary. They span 0.16 eV, or 16% of the largest.", "with_the_segregation_energy_counted": {"about": "That difference plus the segregation energy is the change in the activation energy of the flux of Ca, while it's dilute and in equilibrium with the perfect crystal. A strongly bound one soon fills its sites, and then gains less.", "easiest_direction_less_the_perfect_crystal_eV": {"r²SCAN": -1.63, "PBEsol": -1.71, "RPBE": -1.51}, "agreement": "The methods agree on the sign. In r²SCAN, PBEsol and RPBE that flux has a lower activation energy along the boundary. They span 0.20 eV, or 12% of the largest."}, "log10_rates": {"about": "The common logarithm of (kT/h) exp(−E/kT), per second, with that activation energy as E. The prefactor is assumed, and entropies and correlation are left out, so it may be off by a few powers of ten.", "at_100_C": {"easiest direction": {"r²SCAN": -33.0, "PBEsol": -36.1, "RPBE": -30.1, "spread": 6.0}, "perfect crystal": {"r²SCAN": -45.6, "PBEsol": -49.5, "RPBE": -41.4, "spread": 8.1}}, "at_400_C": {"easiest direction": {"r²SCAN": -12.3, "PBEsol": -14.0, "RPBE": -10.7, "spread": 3.3}, "perfect crystal": {"r²SCAN": -19.3, "PBEsol": -21.4, "RPBE": -17.0, "spread": 4.4}}}}, "structures": {"of": "Ca in place of Ru, with one Ru vacancy, at the boundary, relaxed in r²SCAN", "cell_A": [[6.7603, -4.8633, 0.0], [6.7603, 4.8633, 0.0], [0.0, 0.0, 28.8611]], "boundary_at_z_A": 14.43, "symbols": "Ru Ru Ru Ru Ru Ru Ru Ru Ru Ru Ru Ru Ru Ru Ru Ru Ru Ru Ru Ru Ru Ru Ru Ru Ru Ru Ru Ru Ru Ru Ru Ru Ru Ru Ru Ru Ru Ru Ru Ru Ru Ru Ru Ru Ru Ru Ru Ru Ru Ru Ru Ru Ru Ru Ru Ru Ru Ru Ru Ru Ru Ru Ru Ru Ru Ru Ru Ru Ru Ru Ru Ru Ru Ru Ru Ru Ru Ru Ru Ru Ru Ru Ru Ru Ru Ru Ru Ru Ru Ru Ru Ru Ru Ru Ru Ru Ru Ru Ru Ru Ru Ru Ru Ru Ru Ru Ru Ru Ru Ru Ru Ru Ru Ru Ru Ru Ru Ru Ru Ru Ru Ru Ru Ru Ru Ru Ru Ru Ru Ru Ru Ru Ru Ru Ru Ru Ru Ru Ca", "lowest_form_A": [[2.03, 2.2, 0.0], [0.68, 4.43, 0.0], [0.68, 0.77, 1.88], [0.68, 0.77, 26.98], [4.73, 2.2, 0.0], [3.38, 4.43, 0.0], [3.38, 0.77, 1.88], [3.38, 0.77, 26.98], [7.44, 2.2, 0.0], [6.08, 4.43, 0.0], [6.08, 0.77, 1.88], [6.08, 0.77, 26.98], [10.14, 2.2, 0.0], [8.79, 4.43, 0.0], [8.79, 0.77, 1.88], [8.79, 0.77, 26.98], [12.84, 2.2, 0.0], [11.49, 4.43, 0.0], [11.49, 0.77, 1.88], [11.49, 0.77, 26.98], [0.67, 3.34, 2.28], [2.03, 1.84, 3.97], [-0.68, 4.46, 4.3], [0.68, 2.96, 6.03], [2.03, 0.73, 6.36], [-0.68, 4.08, 8.06], [0.67, 1.84, 8.43], [2.03, 0.35, 10.12], [-0.67, 2.97, 10.46], [0.67, 4.16, 12.55], [-0.73, 2.77, 14.65], [0.67, 4.14, 16.34], [0.67, 1.54, 16.6], [-0.67, 3.01, 18.4], [2.02, 0.41, 18.73], [0.67, 1.88, 20.44], [-0.68, 4.13, 20.79], [2.03, 0.76, 22.5], [0.67, 3.0, 22.84], [-0.68, 4.48, 24.56], [2.03, 1.86, 24.89], [0.68, 3.35, 26.58], [3.38, 3.34, 2.28], [4.73, 1.84, 3.98], [2.03, 4.46, 4.3], [3.38, 2.97, 6.02], [4.73, 0.72, 6.37], [2.02, 4.08, 8.06], [3.38, 1.85, 8.41], [4.73, 0.36, 10.13], [2.02, 2.97, 10.46], [3.44, 1.47, 12.14], [3.34, 4.03, 12.56], [2.08, 2.77, 14.65], [3.34, 0.42, 14.41], [3.4, 4.15, 16.35], [3.36, 1.52, 16.69], [2.02, 3.01, 18.4], [4.74, 0.4, 18.73], [3.38, 1.89, 20.44], [2.03, 4.13, 20.79], [4.73, 0.76, 22.49], [3.38, 3.0, 22.84], [2.03, 4.48, 24.56], [4.73, 1.86, 24.88], [3.38, 3.35, 26.58], [6.08, 3.34, 2.28], [7.44, 1.85, 3.98], [4.73, 4.46, 4.3], [6.08, 2.97, 6.01], [7.43, 0.72, 6.37], [4.74, 4.1, 8.08], [6.08, 1.84, 8.41], [7.43, 0.32, 10.14], [4.75, 2.97, 10.46], [6.08, 1.43, 12.12], [6.03, 3.92, 12.54], [4.7, 2.67, 14.47], [6.05, 0.46, 14.44], [6.1, 4.13, 16.31], [6.08, 1.55, 16.72], [4.74, 3.04, 18.38], [7.43, 0.4, 18.74], [6.09, 1.9, 20.45], [4.73, 4.14, 20.78], [7.43, 0.76, 22.49], [6.08, 3.0, 22.85], [4.73, 4.48, 24.56], [7.44, 1.86, 24.88], [6.08, 3.35, 26.58], [8.79, 3.34, 2.28], [10.14, 1.84, 3.98], [7.44, 4.46, 4.3], [8.79, 2.97, 6.01], [10.14, 0.73, 6.37], [7.44, 4.08, 8.07], [8.79, 1.84, 8.41], [10.14, 0.36, 10.13], [7.43, 3.0, 10.47], [8.79, 1.43, 12.12], [8.84, 3.92, 12.54], [7.43, 2.7, 14.41], [8.81, 0.46, 14.44], [8.77, 4.13, 16.31], [8.78, 1.55, 16.72], [7.43, 3.02, 18.42], [10.13, 0.4, 18.73], [8.78, 1.9, 20.45], [7.43, 4.14, 20.8], [10.14, 0.76, 22.5], [8.79, 3.0, 22.85], [7.44, 4.49, 24.56], [10.14, 1.86, 24.88], [8.79, 3.35, 26.58], [11.49, 3.34, 2.28], [12.84, 1.84, 3.97], [10.14, 4.46, 4.3], [11.49, 2.97, 6.02], [12.84, 0.73, 6.36], [10.13, 4.1, 8.08], [11.49, 1.85, 8.41], [12.84, 0.35, 10.12], [10.12, 2.97, 10.46], [11.43, 1.47, 12.14], [11.52, 4.03, 12.56], [10.16, 2.67, 14.47], [11.53, 0.42, 14.41], [11.47, 4.15, 16.35], [11.5, 1.52, 16.7], [10.12, 3.04, 18.38], [12.84, 0.41, 18.73], [11.49, 1.89, 20.44], [10.14, 4.14, 20.78], [12.84, 0.76, 22.5], [11.49, 3.0, 22.84], [10.14, 4.48, 24.56], [12.84, 1.86, 24.89], [11.49, 3.35, 26.58], [0.67, 1.34, 12.76]], "top_of_the_easiest_route_A": [[2.03, 2.2, 0.0], [0.68, 4.43, 0.0], [0.68, 0.77, 1.88], [0.68, 0.77, 26.98], [4.73, 2.2, 0.0], [3.38, 4.43, 0.0], [3.38, 0.77, 1.88], [3.38, 0.77, 26.98], [7.44, 2.2, 0.0], [6.08, 4.43, 0.0], [6.08, 0.77, 1.88], [6.08, 0.77, 26.98], [10.14, 2.2, 0.0], [8.79, 4.43, 0.0], [8.79, 0.77, 1.88], [8.79, 0.77, 26.98], [12.84, 2.2, 0.0], [11.49, 4.43, 0.0], [11.49, 0.77, 1.88], [11.49, 0.77, 26.98], [0.67, 3.34, 2.28], [2.02, 1.85, 3.97], [-0.68, 4.46, 4.29], [0.67, 2.97, 6.02], [2.02, 0.74, 6.35], [-0.7, 4.11, 8.07], [0.66, 1.85, 8.42], [2.05, 0.31, 10.05], [-0.72, 3.0, 10.4], [0.66, 4.22, 12.55], [-0.66, 2.69, 14.6], [0.78, 0.38, 14.48], [0.67, 4.15, 16.36], [0.7, 1.53, 16.74], [-0.69, 3.04, 18.4], [2.05, 0.4, 18.76], [0.68, 1.89, 20.46], [-0.67, 4.13, 20.8], [2.03, 0.76, 22.51], [0.68, 3.0, 22.85], [-0.67, 4.48, 24.57], [2.03, 1.86, 24.89], [0.68, 3.34, 26.59], [3.38, 3.34, 2.27], [4.73, 1.85, 3.97], [2.02, 4.46, 4.29], [3.38, 2.97, 6.01], [4.72, 0.74, 6.34], [2.01, 4.1, 8.03], [3.37, 1.85, 8.4], [4.7, 0.36, 10.13], [2.06, 3.04, 10.33], [3.52, 0.95, 13.38], [3.33, 3.79, 12.61], [2.06, 2.74, 14.66], [3.41, 4.15, 16.37], [3.39, 1.52, 16.61], [2.05, 3.0, 18.4], [4.74, 0.4, 18.75], [3.39, 1.88, 20.45], [2.04, 4.13, 20.8], [4.74, 0.76, 22.51], [3.38, 3.0, 22.85], [2.03, 4.48, 24.57], [4.74, 1.86, 24.89], [3.38, 3.35, 26.58], [6.08, 3.34, 2.27], [7.43, 1.85, 3.97], [4.73, 4.46, 4.29], [6.08, 2.98, 6.01], [7.42, 0.73, 6.36], [4.73, 4.1, 8.07], [6.07, 1.85, 8.41], [7.42, 0.35, 10.14], [4.69, 2.96, 10.49], [6.01, 1.46, 12.15], [6.06, 3.98, 12.58], [4.74, 2.77, 14.59], [5.99, 0.42, 14.42], [6.12, 4.15, 16.37], [6.09, 1.53, 16.72], [4.74, 3.0, 18.4], [7.45, 0.4, 18.74], [6.09, 1.89, 20.46], [4.74, 4.13, 20.8], [7.44, 0.76, 22.5], [6.09, 3.0, 22.85], [4.74, 4.48, 24.57], [7.44, 1.86, 24.89], [6.08, 3.35, 26.59], [8.78, 3.34, 2.27], [10.14, 1.85, 3.98], [7.43, 4.46, 4.29], [8.78, 2.97, 6.0], [10.14, 0.72, 6.36], [7.44, 4.08, 8.09], [8.78, 1.84, 8.41], [10.15, 0.36, 10.14], [7.44, 2.98, 10.49], [8.81, 1.44, 12.14], [8.78, 3.9, 12.57], [7.44, 2.64, 14.45], [8.81, 0.43, 14.44], [8.8, 4.11, 16.36], [8.8, 1.53, 16.73], [7.46, 3.04, 18.4], [10.15, 0.4, 18.76], [8.8, 1.89, 20.46], [7.44, 4.13, 20.8], [10.15, 0.76, 22.5], [8.79, 3.0, 22.86], [7.44, 4.48, 24.57], [10.14, 1.86, 24.89], [8.79, 3.35, 26.59], [11.49, 3.34, 2.27], [12.84, 1.84, 3.97], [10.14, 4.46, 4.29], [11.49, 2.98, 6.0], [12.84, 0.73, 6.35], [10.13, 4.09, 8.06], [11.48, 1.85, 8.4], [12.8, 0.31, 10.08], [10.14, 2.97, 10.46], [11.42, 1.39, 12.13], [11.61, 3.87, 12.54], [10.17, 2.68, 14.44], [11.53, 0.44, 14.41], [11.48, 4.12, 16.35], [11.5, 1.53, 16.71], [10.15, 3.02, 18.42], [12.84, 0.41, 18.75], [11.5, 1.89, 20.47], [10.15, 4.13, 20.81], [12.85, 0.76, 22.5], [11.5, 3.0, 22.86], [10.14, 4.48, 24.57], [12.85, 1.86, 24.89], [11.49, 3.35, 26.59], [0.85, 1.57, 12.2]]}, "run_times": ["search for forms and paths on the learned potential PET-MAD, 14 runs (95 to 140 atoms): 2 to 3,907 s each on 8 vCPUs (AMD EPYC, Intel Xeon).", "search for forms and paths on the learned potential PET-MAD, 2 runs (139 to 141 atoms): 1,266 to 9,576 s each on 16 vCPUs (AMD EPYC).", "force constants on the learned potential PET-MAD, from which DFT's optimiser starts, 9 runs (139 to 140 atoms): 35 to 255 s each on 8 vCPUs (AMD EPYC, Intel Xeon).", "r²SCAN relaxations of forms, paths and saddles in the DFT code, 10 runs (139 to 140 atoms): 17 to 117 s each on one H100.", "r²SCAN single point, with a search for lower electronic states, in the DFT code, 12 runs (139 to 140 atoms): 48 to 74 s each on one H100.", "PBEsol stresses of the perfect crystal, for its lattice, in the DFT code (2 atoms): 13 s on 16 vCPUs (AMD EPYC).", "PBEsol single point, with a search for lower electronic states, in the DFT code, 4 runs (139 to 140 atoms): 24 to 26 s each on one H100.", "RPBE stresses of the perfect crystal, for its lattice, in the DFT code (2 atoms): 13 s on 16 vCPUs (AMD EPYC).", "RPBE single point, with a search for lower electronic states, in the DFT code, 4 runs (139 to 140 atoms): 25 to 31 s each on one H100.", "r²SCAN single point, with a search for lower electronic states, in the DFT code (140 atoms): 725 s on 16 vCPUs (AMD EPYC).", "PBEsol single point, with a search for lower electronic states, in the DFT code (140 atoms): 348 s on 16 vCPUs (AMD EPYC).", "RPBE single point, with a search for lower electronic states, in the DFT code (140 atoms): 343 s on 16 vCPUs (AMD EPYC).", "r²SCAN relaxations of forms, paths and saddles in the DFT code, 8 runs (95 to 96 atoms): 263 to 852 s each on 8 vCPUs (AMD EPYC 9755).", "r²SCAN single point, with a search for lower electronic states, in the DFT code, 8 runs (95 to 96 atoms): 676 to 1,363 s each on 8 vCPUs (AMD EPYC, AMD EPYC 9755).", "PBEsol single point, with a search for lower electronic states, in the DFT code, 5 runs (95 to 96 atoms): 238 to 610 s each on 8 vCPUs (AMD EPYC, AMD EPYC 9755).", "RPBE single point, with a search for lower electronic states, in the DFT code, 5 runs (95 to 96 atoms): 251 to 547 s each on 8 vCPUs (AMD EPYC, AMD EPYC 9755)."]}